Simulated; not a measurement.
{"formula": "MgSc2Te4", "space_group": "Fd-3m", "property": "electric field gradients and quadrupole couplings", "method": {"name": "r²SCAN+rVV10", "program": "dft", "known_error": "In our tests on 74 crystals, 83 quadrupole couplings of various elements lay typically 10% from the measured ones, and within 25% four times in five, though small ones can be far off."}, "notes": ["The gradients are for atoms at rest. Vzz is the tensor's principal value of largest size. A coupling is the size of eQVzz/h, for the isotope's tabulated quadrupole moment Q (Stone, IAEA, INDC(NDS)-0833, 2021).", "Spin–orbit coupling is left out, which can move the gradients at and beside Te. In our tests it moved some heavy elements' by next to nothing, and Bi's in Bi₂Se₃ by over half.", "The remaining notes are on the crystal's structure and ground state.", "Without spin–orbit coupling, a narrow gap in r²SCAN+rVV10 of a compound of Sb, Te, Hg or Tl can be too wide as well as too narrow.", "With spin–orbit coupling a gap in r²SCAN+rVV10 is usually too narrow, so it needn't be nearer the real one than the gap without."], "values": {"sites": {"Mg": {"Vzz_1e21_V_per_m2": 0.0}, "Sc": {"Vzz_1e21_V_per_m2": 0.51, "asymmetry": 0.0, "Vzz_axis": "along ⟨111⟩", "isotope": "45Sc", "quadrupole_coupling_size_MHz": 2.74, "highest_NQR_line_MHz": 0.586}, "Te": {"Vzz_1e21_V_per_m2": 6.0, "asymmetry": 0.0}}}, "structure": {"origin_choice": 2, "cell": {"a": 12.054}, "sites": [["Mg", "8a", 0.125, 0.125, 0.125], ["Sc", "16d", 0.5, 0.5, 0.5], ["Te", "32e", 0.2573, 0.2573, 0.2573]], "relaxed_in": "r²SCAN+rVV10", "starting_structure": "a calculated one, made by putting other elements into a structure from the Materials Project or the Crystallography Open Database and relaxing it with the learned potential PET-OMat"}, "ground_state": {"method": "r²SCAN+rVV10", "program": "dft", "energy_above_hull_meV_per_atom": 8, "magnetic_order": "none"}, "notes_on_the_results": {"notes": ["Among the atoms of Sc, Vzz lies along 4 different directions."]}, "run_times": {"this_property": ["r²SCAN+rVV10 single point with electric field gradients (14 atoms, 5×5×5 k-mesh): 19 s on 4 vCPUs (AMD EPYC)."]}}